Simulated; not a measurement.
{"formula": "TiSeS", "space_group": "P2_1/m", "property": "electric field gradients and quadrupole couplings", "method": {"name": "r²SCAN+rVV10", "program": "dft", "known_error": "In our tests on 74 crystals, 83 quadrupole couplings of various elements lay typically 10% from the measured ones, and within 25% four times in five, though small ones can be far off."}, "notes": ["The gradients are for atoms at rest. Vzz is the tensor's principal value of largest size. A coupling is the size of eQVzz/h, for the isotope's tabulated quadrupole moment Q (Stone, IAEA, INDC(NDS)-0833, 2021)."], "caution": "Some of these results are doubtful; see the notes after them.", "structure": {"cell": {"a": 6.021, "b": 3.475, "c": 5.972, "beta": 90.84}, "sites": [["Ti", "2e", 0.243, 0.25, 0.0041], ["Se", "2e", 0.5865, 0.25, 0.2573], ["S", "2e", 0.9126, 0.25, 0.7672]], "relaxed_in": "r²SCAN+rVV10", "starting_structure": "a calculated one from the Open Quantum Materials Database"}, "values": {"sites": {"Ti": {"Vzz_1e21_V_per_m2": -1.92, "asymmetry": 0.09, "Vzz_axis": "along c", "isotope": "49Ti", "quadrupole_coupling_size_MHz": 11.5, "highest_NQR_line_MHz": 2.46}, "Se": {"Vzz_1e21_V_per_m2": 4.0, "asymmetry": 1.0}, "S": {"Vzz_1e21_V_per_m2": 1.08, "asymmetry": 0.95, "isotope": "33S", "quadrupole_coupling_size_MHz": 1.82, "highest_NQR_line_MHz": 1.04}}}, "ground_state": {"method": "r²SCAN+rVV10", "program": "dft", "energy_above_hull_meV_per_atom": 1, "magnetic_order": "none"}, "notes_on_the_results": {"notes": ["At Se and S, a coarser mesh of k-points may change the gradient by up to a quarter, or by 0.04 × 10²¹ V/m² where it is small.", "Where the asymmetry is near 1, Vzz's sign and axis say little."]}, "run_times": {"this_property": ["r²SCAN+rVV10 single point with electric field gradients, 2 runs (6 atoms): 20 s (1,458 k-points) and 32 s (3,060 k-points) on 16 vCPUs (Intel Xeon)."]}}